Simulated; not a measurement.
{"formula": "CdAs2", "space_group": "I4_122", "property": "vacancy", "of": {"defect": "Cd vacancy", "charge": 0}, "method": {"name": "r²SCAN+rVV10 supercell, relaxed in a fixed cell", "program": "dft", "known_error": "In 25 pure metals the vacancy's energy was 0.3 eV from the measured one on average and up to 1.1 eV off, and five vacancies other than O's in compounds with a gap were 0.2 to 1.1 eV too low; no alloy or metallic compound was checked, and of magnetic compounds only two oxides, whose O vacancies were 0.3 and 0.9 eV too high."}, "notes": ["Only the neutral defect was calculated, though in a crystal with a gap a charged one may cost less."], "caution": "The crystal's structure or ground state is in some doubt; see the notes after the results.", "structure": {"cell": {"a": 7.981, "c": 4.691}, "sites": [["Cd", "4a", 0, 0, 0], ["As", "8f", 0.4396, 0.25, 0.125]], "relaxed_in": "r²SCAN+rVV10", "starting_structure": "a calculated one from the Materials Project"}, "values": {"formation_energy_with_its_atom_put_in_its_element_eV": null, "element_as": null, "change_of_net_moment_muB": null}, "ground_state": {"method": "r²SCAN+rVV10", "program": "dft", "energy_above_hull_meV_per_atom": 0, "magnetic_order": "none"}, "notes_on_the_results": {"notes": ["Its energy isn't settled. Of the 49 atoms over 5.3 Å away, it moves 2 by more than the 0.5 Å that is allowed. The largest such move is Cd's 0.57 Å, so the supercell may be too small for it, or the crystal unstable. In a supercell of 72 atoms that repeats every 11.3 Å, the calculation gave 2.32 eV for the vacancy, against hcp Cd (space group P6_3/mmc). A lone vacancy's energy in this crystal may be very different, so nothing here counts as a value. A learned potential (PET-OMat) gave DFT its first guess. Three further starting structures for DFT had a new bond between two of the vacancy's anions. One of those gave the lowest form.", "The remaining notes are on the crystal's structure and ground state.", "At its size, the gap in r²SCAN+rVV10 is typically 20 to 40% too narrow, by our tests, and can be under half the real one."]}, "run_times": {"this_property": ["The learned potential PET-OMat, relaxations of a supercell with a vacancy (71 atoms, 1 defect position): 43 s on 16 vCPUs (AMD EPYC).", "r²SCAN+rVV10 relaxation in a fixed cell, 9 runs (8 k-points): from 84 s (71 atoms, 5 steps) to 2.7 min (71 atoms, spin-polarised, 2 steps) on 16 vCPUs (AMD EPYC), summing to 18 min.", "r²SCAN+rVV10 single point, 15 runs: from 15 s (6 atoms, 432 k-points) to 8.8 min (71 atoms, 36 k-points, spin-polarised) on 16 vCPUs (AMD EPYC), summing to 43 min.", "r²SCAN+rVV10 single point (6 atoms, 96 k-points): 7 s on 4 vCPUs (AMD EPYC).", "Together these used 17 vCPU-hours.", "Its runs, timed or not, include those on the perfect crystal, but not any shared ones behind its element's energy."]}}